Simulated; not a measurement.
{"formula": "Y2AgS", "space_group": "Cmcm", "property": "optical response and colour of a metal", "method": {"name": "r²SCAN", "program": "dft", "known_error": "In our tests on 21 metals, its reflectance near 633 nm missed the measured one by 4 percentage points in the median, but by 19 to 28 in copper, TiN and AuAl₂, and in an earlier test by 38 in VN."}, "notes": ["The spectrum is that of independent particles, without local fields or spin–orbit coupling. The free electrons' damping isn't calculated, but taken as 0.1 eV. The transitions between bands are smeared by 0.1 eV, and their lifetimes, which would smooth peaks and dips, are left out.", "A reflectance is a flat surface's at normal incidence, and the colour is that of its mirror reflection in daylight. They and ε are means over polarisations. The film is free-standing and has that mean ε, and the sunlight is AM1.5G. The sphere is far smaller than the wavelength, and a value for a range is a mean over photon energy.", "r²SCAN puts the filled d bands of Ag too high, so any transitions from them begin too low, in a true metal by some tenths of an eV.", "The lowest plasmon is taken as the first energy at which ε₁ rises through zero with an ε₂ under 2, or under 5 if that zero is sharp. The strongest peak of energy loss can lie far higher. Over 8 eV ε₁ often grazes zero, so the plasmon can be many eV wide, and another zero could have counted. Its energy hasn't been tested against measurement."], "structure": {"cell": {"a": 3.964, "b": 23.057, "c": 4.04}, "sites": [["Y", "4c", 0, 0.0751, 0.25], ["Y", "4c", 0, 0.312, 0.25], ["Ag", "4c", 0, 0.4577, 0.25], ["S", "4c", 0, 0.1938, 0.25]], "relaxed_in": "r²SCAN", "starting_structure": "a calculated one from the Alexandria database"}, "values": {"unscreened_plasma_energy_of_free_electrons_eV": 3.43, "least_unscreened_plasma_energy_over_polarisations_eV": 1.97, "polarisation_of_plasmon_and_onset": "along a", "lowest_plasmon_eV": 12.08, "interband_onset_eV": null, "reflectance_percent": {"450 nm": 30, "550 nm": 55, "633 nm": 66, "650 nm": 67}, "permittivity_at_633_nm": {"ε1": -8.6, "ε2": 9.3}, "interband_ε2": {"0.5 eV": 60, "0.75 eV": 45, "1 eV": 26, "1.25 eV": 19, "1.5 eV": 15, "2 eV": 8.2, "3 eV": 5.4, "5 eV": 4.9}, "plasmonic_quality_−ε1/ε2_at_633_nm": 0.93, "colour_CIELAB": {"L*": 78, "a*": 2, "b*": 26, "C*": 26}, "sunlight_absorbed_by_an_opaque_piece_percent": 42, "daylight_through_a_10_nm_film_percent": 52, "width_of_hyperbolic_range_eV": 0.0, "absorption_of_a_small_sphere_in_water_um2_per_um3": {"400 to 700 nm": 36, "700 to 1350 nm": 6.5}, "mean_interband_ε2_from_800_to_2500_nm": 32}, "ground_state": {"method": "r²SCAN", "program": "dft", "energy_above_hull_meV_per_atom": 4, "magnetic_order": "none"}, "notes_on_the_results": {"notes": ["The free electrons' plasma energy is 3.43 eV (4.0 along a, 2.0 along b and 3.9 along c). The plasmon is given for light polarised along a, where the crystal conducts best. That polarisation's ε₁ first rises through zero at 3.26 eV, but with an ε₂ of 3.6 that is too damped to count as a plasmon. With such a loss a zero counts only if its width is under a fifth of its energy, and this one's width is 1.18 eV. The lowest zero that is sharp, or has little loss, is the plasmon at 12.08 eV.", "Up to 8 eV, the mean ε₂ of the transitions between bands has a local peak of 6.2 at 5.6 eV. For light polarised along a, the ε₂ of the transitions between bands is already over 1 at 0.3 eV, the lowest energy that is looked at, so no onset is given. A clear window, in which it stays under 1 just above the plasmon, is looked for only where the plasmon lies under 5 eV.", "At 633 nm, depending on the polarisation, it reflects 64% along a, 68% along b and 65% along c, a contrast of 4 points.", "Between 0.5 and 5 eV, a small sphere of it in water absorbs with its most prominent peak at 2.40 eV, where its cross-section for each volume is 51 μm² per μm³ and ε is −2.8 + 4.3i for the polarisation that absorbs most. The sphere's plasmon needs ε₁ near −3.5 and a small ε₂.", "From 0.3 eV, the lowest energy that is looked at, to 1.77 eV, ε₁ is negative for one polarisation and positive for another, and that is the widest of several such stretches. But to count as hyperbolic it has to be larger in size than ε₂ in both, and no such range is 0.05 eV wide. Within that stretch it comes nearest at 0.62 eV, where ε is −33 + 87i along a, 17 + 38i along b and −39 + 81i along c."]}, "run_times": {"this_property": ["r²SCAN single point with independent-particle optics (8 atoms, 432 k-points, 73 empty bands, k·p interpolation between the k-points): 41 min on 4 vCPUs (AMD EPYC)."]}}